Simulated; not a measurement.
{"material": "amorphous B₇₅N₁₈H₇ at 2.469 g/cm³", "family": "covalent amorphous films", "design": {"base": "B", "second": "N", "second_percent": 18, "third": "H", "third_percent": 7, "fourth": null, "fourth_percent": 0, "packing": 90}, "nominal_atomic_percent": {"B": 75.0, "H": 7.0, "N": 18.0}, "method": "One cell of this glass, which learned potentials quenched from the melt and DFT then relaxed. One cell's values scatter about the glass's. Springs hindered gas molecules from forming while it was hot, and where there is Si they also hinder any O from bonding to C or H. The density is an input. So fast a quench leaves far more dangling bonds than a real film has, and the composition may really crystallise or unmix. VASP then calculated the cells in r²SCAN+rVV10 at one k-point, without spin. A cell counts as relaxed if no force is over 0.15 eV/Å. A learned potential proposes how the ions follow a strain or a field, and directions in which it slides are pinned. That can leave one cell's modulus a fifth too high. The moduli are Voigt's averages, an upper bound. Neighbours are counted within 0.4 Å of the sum of their covalent radii but not across four-membered rings, and their means are over the atoms other than hydrogen. The mean bond length averages each kind of bond's median, and leaves out bonds to hydrogen. The formation energy is from the elements' crystals and molecules, whose runs had their own cutoff and k-meshes, with no correction. The electrons' responses are plain r²SCAN's. The spectrum is of independent electrons on a finer mesh, with the empty bands raised by HSE06's shift. The index is at 633 nm, from ε∞ in a finite field, with that spectrum's dispersion. A defect's absorption can pull a cell's index below √ε∞.", "check_against_measurements": {"summary": "Against measurements on deposited films, at their measured densities, this method's mean error, and its root-mean-square error in a change, were: Young's modulus 15% high and 31% (9 cases, and 4 with no value); index 31% high and 76% (10 cases, and 7 with no value); dielectric constant κ 4% low and 23% (13 cases, and 1 with no value). Over amorphous materials of all sorts, they were 1% high and 2% for 50 bond lengths, and 1% high and 13% for 53 coordination numbers. The index did no better than predicting no change. No formation energy or thermal conductivity was compared.", "properties": {"Young's modulus": {"bar": "missed, with an error in a change of 31%, against a bar of 22% and 143% for predicting no change", "least_change_taken_as_resolved": "37%"}, "dielectric constant κ": {"bar": "missed, with an error in a change of 23%, against a bar of 15% and 40% for predicting no change", "least_change_taken_as_resolved": "27%"}, "mean bond length": {"bar": "missed, with an error in a change of 2.7% among films, against a bar of 2% and 22% for predicting no change", "least_change_taken_as_resolved": "4%"}, "mean coordination number": {"bar": "missed, with an error in a change of 13% (15% among films), against a bar of 10% and 69% for predicting no change", "least_change_taken_as_resolved": "17%"}}, "failed": {"refractive index": "an error in a change of 76%, against a bar of 3.5% and 18% for predicting no change"}}, "atoms_in_the_cell": {"B": 81, "H": 8, "N": 19}, "density_g_per_cm3": 2.469, "youngs_modulus_gpa": 348.975, "mean_coordination": 5.1, "mean_bond_length_angstrom": 1.712, "formation_energy_ev_per_atom": -0.156, "pressure_gpa": 3.331, "bulk_modulus_gpa": 209.741, "shear_modulus_gpa": 142.707, "hse06_gap_between_levels_at_gamma_ev": 0.687, "failures": ["It gave no response to a field. Its ε∞ was very uneven or far too large, as a level in the gap can make it, and is left out."], "structure_from_the_learned_potential": {"cubic_cell_side_angstrom": 9.179, "positions_angstrom": {"B": [[2.865, 7.097, 6.37], [2.946, 7.453, 4.392], [1.681, 5.469, 2.481], [3.672, 4.912, 8.951], [2.988, 8.644, 6.98], [6.277, 0.475, 9.156], [1.949, 1.208, 2.745], [0.34, 8.035, 5.953], [5.456, 7.976, 2.552], [2.644, 5.897, 7.684], [4.972, 8.968, 1.105], [6.969, 8.183, 3.57], [2.317, 2.395, 6.334], [5.551, 6.258, 4.681], [5.558, 8.924, 3.959], [5.571, 7.224, 8.037], [8.922, 6.687, 7.028], [9.073, 7.831, 2.611], [0.287, 5.089, 6.105], [8.216, 6.16, 2.162], [6.209, 6.014, 0.057], [4.515, 8.483, 7.46], [5.706, 0.553, 7.421], [7.662, 5.802, 8.084], [3.752, 2.569, 4.128], [0.054, 7.193, 0.938], [2.333, 4.607, 5.197], [0.067, 3.894, 4.352], [0.488, 8.032, 7.693], [7.716, 1.902, 6.118], [8.374, 3.939, 5.757], [2.136, 8.36, 5.479], [6.012, 5.582, 7.576], [8.559, 0.775, 3.937], [6.437, 5.549, 3.397], [1.303, 8.17, 1.765], [6.127, 1.415, 4.152], [5.154, 5.115, 5.824], [2.139, 7.502, 7.977], [3.425, 5.397, 6.23], [4.57, 7.574, 4.089], [8.394, 1.921, 8.699], [2.115, 0.751, 6.437], [1.697, 6.645, 1.187], [1.799, 4.672, 6.927], [7.115, 1.951, 1.714], [0.349, 0.443, 6.891], [1.697, 9.169, 7.997], [1.717, 7.159, 3.055], [2.435, 5.838, 3.975], [1.211, 2.7, 4.067], [0.289, 2.755, 1.605], [7.942, 3.706, 3.273], [3.554, 5.122, 2.778], [0.797, 5.485, 4.5], [6.041, 8.223, 6.735], [0.959, 0.302, 5.26], [4.823, 0.723, 2.628], [8.343, 7.493, 8.565], [5.129, 1.951, 6.467], [4.555, 0.449, 8.799], [8.766, 6.568, 5.362], [2.712, 5.304, 1.172], [0.089, 4.982, 3.022], [8.005, 6.103, 0.493], [6.106, 7.833, 5.131], [3.079, 6.623, 0.06], [2.813, 3.445, 1.903], [8.862, 6.537, 3.684], [7.242, 6.69, 4.487], [6.908, 8.382, 8.167], [1.941, 0.774, 0.231], [6.426, 6.521, 1.848], [5.943, 3.718, 5.094], [5.517, 3.366, 2.561], [4.633, 4.426, 7.261], [4.921, 6.243, 2.94], [1.662, 3.024, 8.784], [4.283, 7.862, 9.119], [6.009, 7.811, 0.456], [5.309, 4.637, 8.886]], "H": [[2.395, 1.913, 0.015], [8.386, 4.959, 8.714], [5.839, 3.603, 9.085], [6.902, 3.692, 7.091], [3.8, 1.336, 8.893], [3.368, 0.43, 4.07], [5.796, 3.845, 1.539], [4.415, 2.607, 8.192]], "N": [[1.76, 0.36, 1.538], [5.14, 2.332, 4.965], [7.143, 3.33, 6.165], [6.496, 4.054, 3.61], [1.828, 3.246, 7.35], [2.49, 3.069, 4.939], [8.513, 1.493, 7.246], [3.43, 1.186, 3.372], [3.966, 3.55, 2.882], [1.598, 2.722, 2.428], [2.675, 3.889, 0.458], [7.542, 1.405, 4.77], [0.849, 1.162, 4.011], [5.918, 1.846, 2.626], [7.269, 1.499, 0.374], [4.514, 2.94, 7.246], [8.173, 8.876, 3.117], [8.2, 2.692, 2.28], [0.307, 2.675, 0.183]]}}, "structure_relaxed_by_dft": {"cubic_cell_side_angstrom": 9.179, "positions_angstrom": {"B": [[3.136, 7.249, 6.491], [3.02, 7.486, 4.493], [1.711, 5.47, 2.493], [3.613, 4.904, 8.874], [2.966, 8.738, 7.137], [6.284, 0.47, 9.111], [1.956, 1.195, 2.791], [0.328, 8.06, 6.012], [5.471, 7.94, 2.495], [2.641, 5.936, 7.663], [5.02, 8.951, 1.06], [7.023, 8.221, 3.579], [2.554, 2.491, 6.429], [5.621, 6.21, 4.641], [5.588, 8.901, 3.884], [5.603, 7.167, 8.062], [8.913, 6.65, 7.06], [9.152, 7.881, 2.678], [0.286, 5.101, 6.049], [8.104, 6.053, 2.284], [6.126, 5.84, 0.041], [4.532, 8.335, 7.43], [5.674, 0.527, 7.361], [7.692, 5.675, 8.182], [3.759, 2.579, 4.077], [0.089, 7.156, 0.992], [2.294, 4.622, 5.187], [0.071, 3.898, 4.371], [0.471, 8.038, 7.735], [7.712, 1.931, 6.092], [8.34, 3.985, 5.722], [2.246, 8.444, 5.558], [6.031, 5.532, 7.566], [8.582, 0.834, 3.923], [6.499, 5.508, 3.325], [1.369, 8.141, 1.836], [6.14, 1.4, 4.1], [5.14, 5.096, 5.79], [2.09, 7.515, 7.989], [3.446, 5.549, 6.085], [4.624, 7.555, 4.085], [8.387, 1.937, 8.681], [2.125, 0.837, 6.518], [1.708, 6.641, 1.167], [1.751, 4.749, 6.92], [7.134, 1.936, 1.695], [0.343, 0.479, 6.917], [1.649, 0.028, 8.097], [1.692, 7.142, 3.178], [2.525, 5.838, 4.013], [1.25, 2.715, 4.11], [0.317, 2.716, 1.627], [7.948, 3.662, 3.288], [3.563, 5.116, 2.766], [0.823, 5.507, 4.469], [6.066, 8.168, 6.699], [1.016, 0.315, 5.325], [4.838, 0.712, 2.615], [8.339, 7.445, 8.569], [5.045, 1.89, 6.367], [4.551, 0.415, 8.755], [8.788, 6.602, 5.355], [2.755, 5.342, 1.163], [0.11, 4.972, 3.0], [7.745, 6.447, 0.632], [6.108, 7.819, 5.087], [3.087, 6.647, 0.053], [2.795, 3.407, 1.864], [8.942, 6.569, 3.681], [7.296, 6.69, 4.452], [6.952, 8.353, 8.106], [1.92, 0.812, 0.327], [6.33, 6.436, 1.759], [5.928, 3.69, 5.066], [5.53, 3.355, 2.511], [4.58, 4.346, 7.168], [4.938, 6.227, 2.895], [1.532, 3.207, 8.746], [4.329, 7.81, 9.15], [6.164, 7.87, 0.424], [5.214, 4.491, 8.78]], "H": [[2.444, 1.876, 0.225], [8.364, 4.717, 8.445], [5.587, 3.37, 8.943], [6.873, 3.687, 7.085], [3.826, 1.316, 8.888], [3.37, 0.46, 4.084], [5.849, 3.825, 1.481], [4.049, 2.528, 7.996]], "N": [[1.725, 0.335, 1.621], [5.139, 2.301, 4.915], [7.112, 3.348, 6.144], [6.5, 4.01, 3.593], [1.731, 3.323, 7.344], [2.537, 3.094, 4.929], [8.48, 1.514, 7.236], [3.443, 1.189, 3.359], [3.98, 3.539, 2.818], [1.612, 2.704, 2.439], [2.585, 3.946, 0.449], [7.547, 1.415, 4.755], [0.882, 1.168, 4.065], [5.926, 1.837, 2.583], [7.262, 1.507, 0.339], [4.15, 2.843, 7.033], [8.225, 8.899, 3.13], [8.231, 2.634, 2.308], [0.31, 2.661, 0.188]]}}, "run_times": ["melt and quenches on learned NEPs in LAMMPS, and an anneal on PET-MAD-S 1.6, 6 runs (104 to 108 atoms): 5,794 to 6,267 s each on 4 vCPUs (AMD EPYC).", "r²SCAN+rVV10 relaxation in VASP, 6 runs (104 to 108 atoms): 342 to 1,065 s each on 16 vCPUs (AMD EPYC, Intel Xeon).", "r²SCAN response to a field in VASP, 4 runs (104 to 108 atoms): 637 to 1,008 s each on 16 vCPUs (AMD EPYC, Intel Xeon).", "r²SCAN+rVV10 force constants in VASP, 4 runs (104 to 108 atoms): 433 to 744 s each on 16 vCPUs (AMD EPYC, Intel Xeon).", "r²SCAN+rVV10 elastic constants in VASP, 6 runs (104 to 108 atoms): 621 to 1,127 s each on 16 vCPUs (AMD EPYC).", "HSE06 levels in VASP, 4 runs (104 to 108 atoms): 39 to 69 s each on 16 vCPUs (AMD EPYC, Intel Xeon).", "r²SCAN optical spectrum in VASP, 4 runs (104 to 108 atoms): 127 to 228 s each on 16 vCPUs (Intel Xeon)."]}